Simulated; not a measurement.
{"formula": "Cs2SnO12H6", "space_group": "P-3", "property": "relaxed structure and formation energy", "method": {"name": "r²SCAN+rVV10", "program": "dft", "known_error": "On layered crystals in our tests, it missed measured formation enthalpies by 0.08 eV per atom and volumes by 1.9% on average. Its competing phases and elements may have used one too. Put on one zero, their energies agreed within 0.13 meV per atom in nine of ten, but about one magnetic run in fifty ended in another state."}, "notes": ["The values with spin–orbit coupling rest on a further run, with no atom moved. All the others leave it out.", "The hull is built from a list of measured and predicted phases of these elements, in the same method. Most of those were relaxed by a learned potential and then loosely by DFT, which in a few left the potential's cell as it was.", "The formation energy leaves out zero-point energy, which matters with so much hydrogen.", "A label such as O1 counts that element's sites, in the structure's order.", "The formation energy is relative to bcc Cs, grey Sn, O₂ molecules and H₂ molecules.", "Our list of phases has no other structure of this formula, so none was compared.", "The gap in r²SCAN+rVV10 is typically 20 to 30% too narrow, by our tests."], "caution": "Some of these results are doubtful; see the notes after them.", "values": {"formation_energy_eV_per_atom": -0.852, "energy_above_hull_meV_per_atom": 221, "cohesive_energy_eV_per_atom": 3.39, "band_gap_eV": 3.48, "gap_is_direct": false, "least_direct_gap_eV": 3.5, "density_g_per_cm3": 3.93, "volume_Å3_per_atom": 11.71, "magnetic_order": "none", "formation_energy_with_spin_orbit_eV_per_atom": -0.851, "band_gap_with_spin_orbit_eV": 3.48, "least_direct_gap_with_spin_orbit_eV": 3.5, "dimensions_of_bonding": 3, "is_polar": false, "nearest_neighbours_Å": {"O–H": 1.0, "O–O": 1.46, "Sn–O": 2.09, "Cs–O": 3.05}, "neighbours": {"Cs": "15 O at 3.05 to 3.57 Å [6 more O at 4.26 to 4.27 Å]", "Sn": "6 O at 2.09 Å [SnO₆ octahedron]", "O1": "1 O at 1.46 Å, 1 Sn at 2.09 Å (O–O–Sn 111°) and 2 Cs at 3.19 and 3.39 Å", "O2": "1 H at 1.00 Å, 1 O at 1.46 Å and 3 Cs (1 at 3.05, 1 at 3.15 and 1 at 3.57 Å)", "H": "1 O at 1.00 Å, facing 1 O at 1.60 Å (O–H···O 173°)"}, "lowest_mixture_of_other_formulas": [{"formula": "CsOH·2H2O", "space_group": "Pca2_1", "share_of_atoms": 0.514, "formation_energy_eV_per_atom": -1.265, "structure_is_from": "the Materials Project"}, {"formula": "Cs(O2)4", "space_group": "Immm", "share_of_atoms": 0.343, "formation_energy_eV_per_atom": -0.417, "structure_is_by_analogy": true}, {"formula": "SnO2", "space_group": "P4_2/mnm", "share_of_atoms": 0.143, "formation_energy_eV_per_atom": -1.953, "structure_is_from": "the Materials Project"}], "energy_above_that_mixture_meV_per_atom": 221}, "measured": ["Measured at 150 K: a = 7.557 Å and c = 5.105 Å (Churakov et al., Inorganic Chemistry, 2010; COD 4315682). The relaxed volume is 2.6% smaller. In the measured cell, the relaxed fractional coordinates put every atom but H within 0.05 Å of its measured place, and every H within 0.24 Å. A measured place of H is often rough, above all where it was found with X-rays, which hardly see H and put it too near the atom that it is bonded to.", "Measured: volume 12.02 Å³/atom (150 K, diffraction)."], "structure": {"cell": {"a": 7.494, "c": 5.057}, "sites": [["Cs", "2d", "1/3", "2/3", 0.1147], ["Sn", "1a", 0, 0, 0], ["O", "6g", 0.0708, 0.26, 0.7722], ["O", "6g", 0.0775, 0.7158, 0.682], ["H", "6g", 0.0308, 0.7312, 0.5019]], "relaxed_in": "r²SCAN+rVV10", "before_relaxation": {"source": "a measured one from the Crystallography Open Database", "space_group": "P-3", "cell": {"a": 7.557, "c": 5.105}, "sites": [["Cs", "2d", "1/3", "2/3", 0.1066], ["Sn", "1a", 0, 0, 0], ["O", "6g", 0.0686, 0.255, 0.7746], ["O", "6g", 0.0737, 0.7157, 0.6864], ["H", "6g", 0.042, 0.737, 0.545]]}}, "notes_on_the_results": {"notes": ["DFT reaches this structure both by itself and after a learned potential has taken the relaxation's first steps. No distortion of lower symmetry was looked for, except any that an order of spins or orbitals brings, so the crystal may be unstable against one.", "The strongest bonds, judged by their lengths, form layers, but the longer bonds between those add up to enough for the network to count as three-dimensional. They wouldn't if all were about 0.1 Å longer, so calling it three-dimensional says little about how firmly the layers hold.", "The relaxed crystal is itself among the listed phases, one from the Materials Project, and the Materials Project or the COD lists a sample in its space group.", "No moments survive from a start with parallel spins.", "The band gap is indirect, from L to a point near k = (0.64, −0.34, 0.46). At their nearest, the two edges' k-points lie 0.26 Å⁻¹ apart. The least direct gap lies at a point near k = (0.64, −0.29, 0.47). Here k is in the reciprocal axes of the conventional cell."]}, "run_times": {"relaxation_and_ground_state": ["r²SCAN+rVV10 single point, 3 runs (21 atoms, 36 k-points): from 9 s to 16 s (spin-polarised) on 4 vCPUs (AMD EPYC), summing to 40 s.", "r²SCAN+rVV10 single point (21 atoms, 162 k-points): 7 s on 16 vCPUs (AMD EPYC).", "r²SCAN+rVV10 relaxation, 2 runs (21 atoms, 36 k-points, 8 steps): 9 to 10 s each on 16 vCPUs (AMD EPYC).", "r²SCAN+rVV10 single point with band energies, 3 runs (21 atoms, 36 k-points): from 7 s (bands at 70 k-points) to 9 s (bands at 38 k-points) on 16 vCPUs (AMD EPYC), summing to 23 s.", "r²SCAN+rVV10+SOC single point with band energies (21 atoms, 36 k-points, bands at 11 k-points): 6 s on 16 vCPUs (AMD EPYC).", "Together these used 17 vCPU-minutes."]}}